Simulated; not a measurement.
{"formula": "CsSrCdF6", "space_group": "Imma", "property": "electric field gradients and quadrupole couplings", "method": {"name": "r²SCAN", "program": "dft", "known_error": "In our tests on 74 crystals, none a known magnet or with a U, 83 quadrupole couplings lay typically 10% from the measured ones, but small ones can be far off, and in four salts with nearly degenerate d orbitals Fe's Mössbauer splittings were mostly 1.6 to 3 times too large."}, "notes": ["The gradients are for atoms at rest. Vzz is the tensor's principal value of largest size. A coupling is the size of eQVzz/h, for the isotope's tabulated quadrupole moment Q (Stone, IAEA, INDC(NDS)-0833, 2021). A site's number counts its element's sites in the structure's order.", "The gradients are those of the magnetic state, whose order, uneven filling of the orbitals or slight distortion can give a site a gradient or an asymmetry that the structure's symmetry forbids. Where it makes a site's atoms differ, the largest is given. An NQR line leaves out the hyperfine field of that order, which would split it.", "The remaining notes are on the crystal's structure and ground state.", "By the formula's charges, its anions' p bands have holes, which r²SCAN tends to spread too far. A real crystal would probably trap those, on single anions or between two, and so have a wider gap.", "r²SCAN can choose the wrong magnetic order, or give one to a crystal that really has none."], "caution": "Some of these results are doubtful; see the notes after them.", "structure": {"cell": {"a": 7.951, "b": 8.064, "c": 10.613}, "sites": [["Cs", "4e", 0, 0.25, 0.6488], ["Sr", "4c", 0.25, 0.25, 0.25], ["Cd", "4a", 0, 0, 0], ["F", "4e", 0, 0.25, 0.0931], ["F", "4e", 0, 0.25, 0.3722], ["F", "16j", 0.1834, 0.0307, 0.8633]], "relaxed_in": "r²SCAN", "starting_structure": "a calculated one from the Alexandria database"}, "values": {"sites": {"Cs": {"Vzz_1e21_V_per_m2": 4.05, "asymmetry": 0.02, "Vzz_axis": "along b", "isotope": "133Cs", "quadrupole_coupling_size_MHz": 0.336, "highest_NQR_line_MHz": 0.072}, "Sr": {"Vzz_1e21_V_per_m2": -8.58, "asymmetry": 0.14, "isotope": "87Sr", "quadrupole_coupling_size_MHz": 63.3, "highest_NQR_line_MHz": 10.5}, "Cd": {"Vzz_1e21_V_per_m2": -6.6, "asymmetry": 0.34}, "F1": {"Vzz_1e21_V_per_m2": -2.31, "asymmetry": 0.82}, "F2": {"Vzz_1e21_V_per_m2": -0.61, "asymmetry": 0.04}, "F3": {"Vzz_1e21_V_per_m2": 15.7, "asymmetry": 0.11}}}, "ground_state": {"method": "r²SCAN", "program": "dft", "energy_above_hull_meV_per_atom": 67, "magnetic_order": "antiferromagnetic"}, "notes_on_the_results": {"notes": ["Where the asymmetry is near 1, Vzz's sign and axis say little."]}, "run_times": {"this_property": ["r²SCAN single point with electric field gradients (18 atoms, 5×5×5 k-mesh, spin-polarised): 33 s on 16 vCPUs (Intel Xeon)."]}}